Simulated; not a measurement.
{"material": "amorphous Dy₀.₉Ta₀.₁O₀.₉₇N₀.₄₂ on GaN", "family": "amorphous insulators on GaN and silicon carbide", "design": {"channel": "GaN", "host": "Dy", "guest": "Ta", "share": 0.1, "nitrogen": 0.3}, "what": "one periodic stack of amorphous Dy₀.₉Ta₀.₁O₀.₉₇N₀.₄₂ and GaN(0001), with two interfaces", "formula": "Dy41Ga120Ta4H18N141O49", "method": "Quenched from the melt with the learned potential PET-MAD, and partly relaxed in r²SCAN (our DFT code) with the channel's inner planes held. The barriers use this stack's line-up, HSE06 edges for the channel, and dielectric-dependent PBE0 edges for the vibrating glass. The channel is two mirrored halves, whose backs are capped with hydrogen and face each other across a gap.", "check_against_measurements": {"summary": "Barriers for holes were compared with 18 photoemission values from three groups, mostly of simple oxides on GaN. A change of insulator within one group's values was 0.63 eV off, against 1.03 eV for predicting no change, but among the metal oxides alone it was hardly better than predicting no change. Barriers for electrons failed the same check (1.6 eV off, no better than no change), and oxynitrides, the interface's own dipole and the other properties are unchecked.", "properties": {"barrier for holes": {"bar": "missed, with an error in a change of 0.63 eV, where 0.5 was allowed and predicting no change gives 1.03", "least_change_taken_as_resolved": "0.65 eV"}}, "failed": {"barrier for electrons": "an error in a change of 1.63 eV, against a bar of 0.50 and 1.60 for predicting no change"}}, "known_limit": "Against 12 measured cases on GaN and SiC, ten of this method's conduction edges were within about 0.8 eV, as often high as low. MgO's was about 3 eV too low, and that of an oxide of Al and Ti 1.5 eV too high. So a change in the barrier for electrons between insulators was no better than predicting none. Where our DFT code holds a lanthanide's 4f shell in the core, it uses pslibrary's PAW files with an added f projector. That projector was set by agreement with VASP, so a repeat in VASP isn't wholly independent.", "caveats": ["The learned potential treated Dy as Y. DFT has Dy with its 4f shell in the core, so the edges leave out any 4f levels.", "By our own rule, a cell is partly crystallised if its cations' strongest Bragg peak is over half a perfect crystal's. Glassy ones have 0.15 to 0.4 of it, and some lie between.", "The hybrid's gaps of these glasses can miss those of real films by about 2 eV either way. Silica's is 9.9 eV against a measured 8.9 (Afanas'ev and Stesmans, 2000), and MgO's barriers on GaN are 2.3 eV for holes and 0.1 for electrons, against a measured 1.2 and 2.8 (Supardan and colleagues, 2019)."], "quench_ps": 13.8, "partly_crystallised": false, "strongest_bragg_peak_of_the_cations": 0.234, "barriers_ev": {"electrons": 1.456, "holes": -0.712}, "r2scan_gap_at_one_k_point_ev": 1.354, "largest_force_left_ev_angstrom": 0.343, "structure_from_learned_potential": {"lattice_angstrom": [[9.567, 5.524, 0.0], [-9.567, 5.524, 0.0], [0.0, 0.0, 48.167]], "sites_fractional": [["Ga", 0.9983, 0.502, 0.5775], ["Ga", 0.1642, 0.8504, 0.5812], ["Ga", 0.9721, 0.9914, 0.5801], ["Ga", 0.1651, 0.3247, 0.584], ["Ga", 0.3169, 0.6595, 0.5859], ["Ga", 0.3407, 0.1723, 0.5829], ["Ga", 0.5036, 0.5144, 0.5856], ["Ga", 0.6846, 0.8462, 0.585], ["Ga", 0.5016, 0.9937, 0.5836], ["Ga", 0.6622, 0.3331, 0.5744], ["Ga", 0.8329, 0.6611, 0.5846], ["Ga", 0.8332, 0.1851, 0.5849], ["N", 0.1616, 0.6763, 0.5695], ["N", 0.3402, 0.0051, 0.5693], ["N", 0.1615, 0.1563, 0.5707], ["N", 0.3286, 0.4982, 0.5715], ["N", 0.4979, 0.823, 0.5723], ["N", 0.5001, 0.3453, 0.5688], ["N", 0.6712, 0.6725, 0.5704], ["N", 0.8266, 0.0183, 0.5667], ["N", 0.66, 0.1644, 0.5684], ["N", 0.8319, 0.4972, 0.5667], ["N", 0.9902, 0.8328, 0.5686], ["N", 0.0071, 0.3393, 0.5691], ["Ga", 0.1679, 0.669, 0.5282], ["Ga", 0.3353, 0.0011, 0.5286], ["Ga", 0.1658, 0.1651, 0.529], ["Ga", 0.3329, 0.5, 0.5299], ["Ga", 0.5003, 0.8311, 0.5301], ["Ga", 0.4981, 0.3353, 0.5278], ["Ga", 0.6671, 0.6675, 0.5296], ["Ga", 0.8317, 0.0016, 0.5275], ["Ga", 0.6663, 0.164, 0.5278], ["Ga", 0.834, 0.5016, 0.5264], ["Ga", 0.9984, 0.8328, 0.5282], ["Ga", 0.0006, 0.3321, 0.5282], ["N", 0.0, 0.5, 0.5153], ["N", 0.1667, 0.8333, 0.5153], ["N", 0.0, 0.0, 0.5153], ["N", 0.1667, 0.3333, 0.5153], ["N", 0.3333, 0.6667, 0.5153], ["N", 0.3333, 0.1667, 0.5153], ["N", 0.5, 0.5, 0.5153], ["N", 0.6667, 0.8333, 0.5153], ["N", 0.5, 0.0, 0.5153], ["N", 0.6667, 0.3333, 0.5153], ["N", 0.8333, 0.6667, 0.5153], ["N", 0.8333, 0.1667, 0.5153], ["Ga", 0.0, 0.5, 0.4747], ["Ga", 0.1667, 0.8333, 0.4747], ["Ga", 0.0, 0.0, 0.4747], ["Ga", 0.1667, 0.3333, 0.4747], ["Ga", 0.3333, 0.6667, 0.4747], ["Ga", 0.3333, 0.1667, 0.4747], ["Ga", 0.5, 0.5, 0.4747], ["Ga", 0.6667, 0.8333, 0.4747], ["Ga", 0.5, 0.0, 0.4747], ["Ga", 0.6667, 0.3333, 0.4747], ["Ga", 0.8333, 0.6667, 0.4747], ["Ga", 0.8333, 0.1667, 0.4747], ["N", 0.1667, 0.6667, 0.4614], ["N", 0.3333, 1.0, 0.4614], ["N", 0.1667, 0.1667, 0.4614], ["N", 0.3333, 0.5, 0.4614], ["N", 0.5, 0.8333, 0.4614], ["N", 0.5, 0.3333, 0.4614], ["N", 0.6667, 0.6667, 0.4614], ["N", 0.8333, 1.0, 0.4614], ["N", 0.6667, 0.1667, 0.4614], ["N", 0.8333, 0.5, 0.4614], ["N", 0.0, 0.8333, 0.4614], ["N", 1.0, 0.3333, 0.4614], ["Ga", 0.1667, 0.6667, 0.4207], ["Ga", 0.3333, 1.0, 0.4207], ["Ga", 0.1667, 0.1667, 0.4207], ["Ga", 0.3333, 0.5, 0.4207], ["Ga", 0.5, 0.8333, 0.4207], ["Ga", 0.5, 0.3333, 0.4207], ["Ga", 0.6667, 0.6667, 0.4207], ["Ga", 0.8333, 1.0, 0.4207], ["Ga", 0.6667, 0.1667, 0.4207], ["Ga", 0.8333, 0.5, 0.4207], ["Ga", 0.0, 0.8333, 0.4207], ["Ga", 1.0, 0.3333, 0.4207], ["N", 0.0, 0.5, 0.4075], ["N", 0.1667, 0.8333, 0.4075], ["N", 0.0, 0.0, 0.4075], ["N", 0.1667, 0.3333, 0.4075], ["N", 0.3333, 0.6667, 0.4075], ["N", 0.3333, 0.1667, 0.4075], ["N", 0.5, 0.5, 0.4075], ["N", 0.6667, 0.8333, 0.4075], ["N", 0.5, 0.0, 0.4075], ["N", 0.6667, 0.3333, 0.4075], ["N", 0.8333, 0.6667, 0.4075], ["N", 0.8333, 0.1667, 0.4075], ["Ga", 0.0, 0.5, 0.3668], ["Ga", 0.1667, 0.8333, 0.3668], ["Ga", 0.0, 0.0, 0.3668], ["Ga", 0.1667, 0.3333, 0.3668], ["Ga", 0.3333, 0.6667, 0.3668], ["Ga", 0.3333, 0.1667, 0.3668], ["Ga", 0.5, 0.5, 0.3668], ["Ga", 0.6667, 0.8333, 0.3668], ["Ga", 0.5, 0.0, 0.3668], ["Ga", 0.6667, 0.3333, 0.3668], ["Ga", 0.8333, 0.6667, 0.3668], ["Ga", 0.8333, 0.1667, 0.3668], ["N", 0.1667, 0.6667, 0.3535], ["N", 0.3333, 1.0, 0.3535], ["N", 0.1667, 0.1667, 0.3535], ["N", 0.3333, 0.5, 0.3535], ["N", 0.5, 0.8333, 0.3535], ["N", 0.5, 0.3333, 0.3535], ["N", 0.6667, 0.6667, 0.3535], ["N", 0.8333, 1.0, 0.3535], ["N", 0.6667, 0.1667, 0.3535], ["N", 0.8333, 0.5, 0.3535], ["N", 0.0, 0.8333, 0.3535], ["N", 1.0, 0.3333, 0.3535], ["H", 0.3333, 1.0, 0.3324], ["H", 0.1667, 0.1667, 0.3324], ["H", 0.3333, 0.5, 0.3324], ["H", 0.5, 0.8333, 0.3324], ["H", 0.6667, 0.6667, 0.3324], ["H", 0.6667, 0.1667, 0.3324], ["H", 0.8333, 0.5, 0.3324], ["H", 0.0, 0.8333, 0.3324], ["H", 1.0, 0.3333, 0.3324], ["Ga", 0.0041, 0.5012, 0.9989], ["Ga", 0.1671, 0.8351, 1.0], ["Ga", 0.9991, 0.0061, 0.0011], ["Ga", 0.1672, 0.3329, 0.007], ["Ga", 0.3275, 0.665, 0.9984], ["Ga", 0.3401, 0.1731, 0.9977], ["Ga", 0.5038, 0.5013, 0.9977], ["Ga", 0.668, 0.837, 0.0001], ["Ga", 0.4955, 0.9945, 0.0005], ["Ga", 0.6706, 0.3393, 0.9985], ["Ga", 0.836, 0.6707, 0.0091], ["Ga", 0.8309, 0.1684, 0.9967], ["N", 0.1646, 0.6674, 0.0134], ["N", 0.3321, 0.0021, 0.0132], ["N", 0.171, 0.168, 0.0141], ["N", 0.3361, 0.5015, 0.0123], ["N", 0.4967, 0.8282, 0.0134], ["N", 0.5055, 0.3388, 0.013], ["N", 0.6667, 0.6685, 0.0136], ["N", 0.8323, 0.0054, 0.0134], ["N", 0.6653, 0.1683, 0.0119], ["N", 0.8377, 0.5024, 0.0133], ["N", 0.0018, 0.8395, 0.0142], ["N", 0.9986, 0.3326, 0.013], ["Ga", 0.1668, 0.6669, 0.0537], ["Ga", 0.3337, 0.0008, 0.0536], ["Ga", 0.1682, 0.1656, 0.0547], ["Ga", 0.3357, 0.5023, 0.0541], ["Ga", 0.4993, 0.8328, 0.0537], ["Ga", 0.5007, 0.3337, 0.0533], ["Ga", 0.6641, 0.6668, 0.0548], ["Ga", 0.8328, 0.0013, 0.0537], ["Ga", 0.6665, 0.1666, 0.053], ["Ga", 0.8334, 0.4975, 0.0548], ["Ga", 0.0029, 0.8363, 0.0552], ["Ga", 0.9977, 0.3324, 0.0543], ["N", 0.0, 0.5, 0.0672], ["N", 0.1667, 0.8333, 0.0672], ["N", 0.0, 0.0, 0.0672], ["N", 0.1667, 0.3333, 0.0672], ["N", 0.3333, 0.6667, 0.0672], ["N", 0.3333, 0.1667, 0.0672], ["N", 0.5, 0.5, 0.0672], ["N", 0.6667, 0.8333, 0.0672], ["N", 0.5, 0.0, 0.0672], ["N", 0.6667, 0.3333, 0.0672], ["N", 0.8333, 0.6667, 0.0672], ["N", 0.8333, 0.1667, 0.0672], ["Ga", 0.0, 0.5, 0.1078], ["Ga", 0.1667, 0.8333, 0.1078], ["Ga", 0.0, 0.0, 0.1078], ["Ga", 0.1667, 0.3333, 0.1078], ["Ga", 0.3333, 0.6667, 0.1078], ["Ga", 0.3333, 0.1667, 0.1078], ["Ga", 0.5, 0.5, 0.1078], ["Ga", 0.6667, 0.8333, 0.1078], ["Ga", 0.5, 0.0, 0.1078], ["Ga", 0.6667, 0.3333, 0.1078], ["Ga", 0.8333, 0.6667, 0.1078], ["Ga", 0.8333, 0.1667, 0.1078], ["N", 0.1667, 0.6667, 0.1211], ["N", 0.3333, 1.0, 0.1211], ["N", 0.1667, 0.1667, 0.1211], ["N", 0.3333, 0.5, 0.1211], ["N", 0.5, 0.8333, 0.1211], ["N", 0.5, 0.3333, 0.1211], ["N", 0.6667, 0.6667, 0.1211], ["N", 0.8333, 1.0, 0.1211], ["N", 0.6667, 0.1667, 0.1211], ["N", 0.8333, 0.5, 0.1211], ["N", 0.0, 0.8333, 0.1211], ["N", 1.0, 0.3333, 0.1211], ["Ga", 0.1667, 0.6667, 0.1618], ["Ga", 0.3333, 1.0, 0.1618], ["Ga", 0.1667, 0.1667, 0.1618], ["Ga", 0.3333, 0.5, 0.1618], ["Ga", 0.5, 0.8333, 0.1618], ["Ga", 0.5, 0.3333, 0.1618], ["Ga", 0.6667, 0.6667, 0.1618], ["Ga", 0.8333, 1.0, 0.1618], ["Ga", 0.6667, 0.1667, 0.1618], ["Ga", 0.8333, 0.5, 0.1618], ["Ga", 0.0, 0.8333, 0.1618], ["Ga", 1.0, 0.3333, 0.1618], ["N", 0.0, 0.5, 0.175], ["N", 0.1667, 0.8333, 0.175], ["N", 0.0, 0.0, 0.175], ["N", 0.1667, 0.3333, 0.175], ["N", 0.3333, 0.6667, 0.175], ["N", 0.3333, 0.1667, 0.175], ["N", 0.5, 0.5, 0.175], ["N", 0.6667, 0.8333, 0.175], ["N", 0.5, 0.0, 0.175], ["N", 0.6667, 0.3333, 0.175], ["N", 0.8333, 0.6667, 0.175], ["N", 0.8333, 0.1667, 0.175], ["Ga", 0.0, 0.5, 0.2157], ["Ga", 0.1667, 0.8333, 0.2157], ["Ga", 0.0, 0.0, 0.2157], ["Ga", 0.1667, 0.3333, 0.2157], ["Ga", 0.3333, 0.6667, 0.2157], ["Ga", 0.3333, 0.1667, 0.2157], ["Ga", 0.5, 0.5, 0.2157], ["Ga", 0.6667, 0.8333, 0.2157], ["Ga", 0.5, 0.0, 0.2157], ["Ga", 0.6667, 0.3333, 0.2157], ["Ga", 0.8333, 0.6667, 0.2157], ["Ga", 0.8333, 0.1667, 0.2157], ["N", 0.1667, 0.6667, 0.229], ["N", 0.3333, 1.0, 0.229], ["N", 0.1667, 0.1667, 0.229], ["N", 0.3333, 0.5, 0.229], ["N", 0.5, 0.8333, 0.229], ["N", 0.5, 0.3333, 0.229], ["N", 0.6667, 0.6667, 0.229], ["N", 0.8333, 1.0, 0.229], ["N", 0.6667, 0.1667, 0.229], ["N", 0.8333, 0.5, 0.229], ["N", 0.0, 0.8333, 0.229], ["N", 1.0, 0.3333, 0.229], ["H", 0.3333, 1.0, 0.2501], ["H", 0.1667, 0.1667, 0.2501], ["H", 0.3333, 0.5, 0.2501], ["H", 0.5, 0.8333, 0.2501], ["H", 0.6667, 0.6667, 0.2501], ["H", 0.6667, 0.1667, 0.2501], ["H", 0.8333, 0.5, 0.2501], ["H", 0.0, 0.8333, 0.2501], ["H", 1.0, 0.3333, 0.2501], ["N", 0.8424, 0.6076, 0.621], ["Ta", 0.3834, 0.3093, 0.8245], ["Dy", 0.3377, 0.7813, 0.7688], ["O", 0.1317, 0.8915, 0.902], ["Dy", 0.1594, 0.0119, 0.9398], ["O", 0.8251, 0.0648, 0.8046], ["N", 0.9025, 0.6358, 0.7904], ["Dy", 0.8564, 0.431, 0.7717], ["O", 0.2308, 0.6187, 0.6217], ["O", 0.8974, 0.6266, 0.8529], ["Dy", 0.5337, 0.1619, 0.941], ["O", 0.0906, 0.9269, 0.8449], ["O", 0.6571, 0.9594, 0.9114], ["O", 0.0219, 0.0121, 0.7845], ["Dy", 0.954, 0.4655, 0.8656], ["O", 0.4283, 0.193, 0.9053], ["O", 0.6003, 0.8269, 0.6729], ["N", 0.9507, 0.8211, 0.6689], ["O", 0.1855, 0.1947, 0.9073], ["Dy", 0.554, 0.3395, 0.7083], ["Dy", 0.2248, 0.0766, 0.7639], ["O", 0.4083, 0.3824, 0.6889], ["N", 0.3631, 0.4533, 0.8028], ["N", 0.2168, 0.2303, 0.8462], ["Dy", 0.8917, 0.8059, 0.7639], ["O", 0.4702, 0.4166, 0.7441], ["Dy", 0.9258, 0.811, 0.8791], ["O", 0.9329, 0.0436, 0.8785], ["O", 0.7955, 0.8211, 0.8387], ["Dy", 0.7237, 0.0379, 0.6448], ["O", 0.5206, 0.9498, 0.7885], ["Dy", 0.3478, 0.3443, 0.6472], ["O", 0.216, 0.8801, 0.7816], ["N", 0.3883, 0.6186, 0.7471], ["Dy", 0.7325, 0.6981, 0.6474], ["N", 0.9124, 0.5302, 0.9122], ["Dy", 0.3612, 0.7158, 0.865], ["O", 0.559, 0.4422, 0.8418], ["O", 0.1649, 0.9035, 0.6184], ["Dy", 0.7508, 0.0945, 0.8763], ["N", 0.2748, 0.8279, 0.6686], ["O", 0.4799, 0.9712, 0.9623], ["N", 0.6592, 0.6969, 0.7835], ["Dy", 0.0691, 0.7048, 0.6435], ["O", 0.44, 0.1722, 0.8481], ["Dy", 0.2808, 0.9336, 0.7085], ["O", 0.0805, 0.8881, 0.7298], ["N", 0.8204, 0.9131, 0.618], ["Dy", 0.6497, 0.8704, 0.813], ["O", 0.3992, 0.1372, 0.7314], ["Dy", 0.1377, 0.6794, 0.9328], ["Dy", 0.8878, 0.609, 0.6994], ["Dy", 0.3886, 0.3588, 0.9281], ["O", 0.3221, 0.7564, 0.9056], ["O", 0.6969, 0.5221, 0.6764], ["O", 0.1214, 0.1942, 0.7338], ["Dy", 0.2533, 0.077, 0.8744], ["O", 0.9182, 0.159, 0.6739], ["O", 0.5194, 0.979, 0.6219], ["Dy", 0.5602, 0.1074, 0.7543], ["O", 0.138, 0.827, 0.9624], ["O", 0.529, 0.5185, 0.9601], ["Dy", 0.2828, 0.4099, 0.7178], ["O", 0.5067, 0.5392, 0.6244], ["O", 0.6997, 0.3644, 0.9599], ["O", 0.6741, 0.8415, 0.9625], ["N", 0.835, 0.2532, 0.6214], ["N", 0.9434, 0.4846, 0.6692], ["Dy", 0.5712, 0.1185, 0.8232], ["Dy", 0.7377, 0.5829, 0.9369], ["O", 0.8413, 0.7955, 0.9208], ["Dy", 0.7412, 0.616, 0.8218], ["O", 0.1519, 0.2783, 0.6223], ["O", 0.7008, 0.2398, 0.9096], ["O", 0.5902, 0.4809, 0.9064], ["Dy", 0.6106, 0.8616, 0.72], ["O", 0.2285, 0.1034, 0.6676], ["Dy", 0.0894, 0.761, 0.8186], ["O", 0.2413, 0.478, 0.6746], ["Dy", 0.4894, 0.8099, 0.9383], ["O", 0.7401, 0.1108, 0.7348], ["Dy", 0.043, 0.3624, 0.6487], ["N", 0.6126, 0.1982, 0.6747], ["O", 0.0058, 0.0278, 0.9638], ["Dy", 0.3948, 0.0471, 0.6471], ["N", 0.7802, 0.4191, 0.7273], ["Dy", 0.8377, 0.9899, 0.9343], ["O", 0.3023, 0.6557, 0.9609], ["N", 0.9825, 0.3132, 0.9058], ["Dy", 0.986, 0.0518, 0.8315], ["Dy", 0.9198, 0.1292, 0.7627], ["O", 0.0025, 0.4881, 0.9611], ["O", 0.7396, 0.2776, 0.8533], ["Dy", 0.1465, 0.4253, 0.8142], ["Dy", 0.8083, 0.2643, 0.7005], ["O", 0.0135, 0.3598, 0.7762], ["Ta", 0.1153, 0.2929, 0.8805], ["N", 0.4287, 0.8949, 0.7316], ["N", 0.3537, 0.1889, 0.9592], ["Dy", 0.3687, 0.6991, 0.6592], ["O", 0.6733, 0.2569, 0.7878], ["N", 0.8256, 0.9132, 0.7328], ["O", 0.3794, 0.194, 0.7952], ["N", 0.5601, 0.9302, 0.849], ["Dy", 0.6035, 0.3325, 0.8779], ["Dy", 0.9984, 0.004, 0.7041], ["Ta", 0.4809, 0.5494, 0.7701], ["O", 0.2694, 0.4762, 0.8818], ["O", 0.8327, 0.186, 0.9586], ["O", 0.4002, 0.2112, 0.6196], ["Dy", 0.0534, 0.9991, 0.6394], ["Dy", 0.7468, 0.3898, 0.6435], ["N", 0.1737, 0.6232, 0.8351], ["Ta", 0.8752, 0.3563, 0.931], ["N", 0.0101, 0.2948, 0.8484]]}, "structure_after_r2scan": {"lattice_angstrom": [[9.567, 5.524, 0.0], [-9.567, 5.524, 0.0], [0.0, 0.0, 48.167]], "sites_fractional": [["Ga", 0.9866, 0.4888, 0.5825], ["Ga", 0.1629, 0.8454, 0.5819], ["Ga", 0.9701, 0.9897, 0.581], ["Ga", 0.1673, 0.3247, 0.5839], ["Ga", 0.3153, 0.6562, 0.586], ["Ga", 0.3392, 0.1687, 0.5843], ["Ga", 0.5048, 0.5133, 0.586], ["Ga", 0.6852, 0.8456, 0.5845], ["Ga", 0.5002, 0.9937, 0.5836], ["Ga", 0.6631, 0.3315, 0.576], ["Ga", 0.8361, 0.6604, 0.5844], ["Ga", 0.8364, 0.1875, 0.5831], ["N", 0.155, 0.6677, 0.5711], ["N", 0.3384, 0.0025, 0.5695], ["N", 0.1614, 0.1547, 0.571], ["N", 0.331, 0.498, 0.5713], ["N", 0.4968, 0.8225, 0.5725], ["N", 0.4994, 0.342, 0.5697], ["N", 0.6725, 0.6718, 0.5705], ["N", 0.8258, 0.0171, 0.5661], ["N", 0.6592, 0.1627, 0.5681], ["N", 0.8303, 0.4948, 0.5668], ["N", 0.9918, 0.8333, 0.5686], ["N", 0.0109, 0.3391, 0.5684], ["Ga", 0.1655, 0.6671, 0.5296], ["Ga", 0.335, 0.0011, 0.529], ["Ga", 0.1656, 0.1646, 0.5296], ["Ga", 0.333, 0.4998, 0.53], ["Ga", 0.5001, 0.8311, 0.5304], ["Ga", 0.4983, 0.3352, 0.5286], ["Ga", 0.6674, 0.6673, 0.5298], ["Ga", 0.832, 0.0017, 0.5273], ["Ga", 0.6659, 0.1643, 0.5279], ["Ga", 0.8346, 0.5011, 0.5272], ["Ga", 0.9985, 0.8329, 0.5286], ["Ga", 0.0018, 0.3339, 0.5283], ["N", 0.0, 0.5, 0.5153], ["N", 0.1667, 0.8333, 0.5153], ["N", 0.0, 0.0, 0.5153], ["N", 0.1667, 0.3333, 0.5153], ["N", 0.3333, 0.6667, 0.5153], ["N", 0.3333, 0.1667, 0.5153], ["N", 0.5, 0.5, 0.5153], ["N", 0.6667, 0.8333, 0.5153], ["N", 0.5, 0.0, 0.5153], ["N", 0.6667, 0.3333, 0.5153], ["N", 0.8333, 0.6667, 0.5153], ["N", 0.8333, 0.1667, 0.5153], ["Ga", 0.0, 0.5, 0.4747], ["Ga", 0.1667, 0.8333, 0.4747], ["Ga", 0.0, 0.0, 0.4747], ["Ga", 0.1667, 0.3333, 0.4747], ["Ga", 0.3333, 0.6667, 0.4747], ["Ga", 0.3333, 0.1667, 0.4747], ["Ga", 0.5, 0.5, 0.4747], ["Ga", 0.6667, 0.8333, 0.4747], ["Ga", 0.5, 0.0, 0.4747], ["Ga", 0.6667, 0.3333, 0.4747], ["Ga", 0.8333, 0.6667, 0.4747], ["Ga", 0.8333, 0.1667, 0.4747], ["N", 0.1667, 0.6667, 0.4614], ["N", 0.3333, 1.0, 0.4614], ["N", 0.1667, 0.1667, 0.4614], ["N", 0.3333, 0.5, 0.4614], ["N", 0.5, 0.8333, 0.4614], ["N", 0.5, 0.3333, 0.4614], ["N", 0.6667, 0.6667, 0.4614], ["N", 0.8333, 1.0, 0.4614], ["N", 0.6667, 0.1667, 0.4614], ["N", 0.8333, 0.5, 0.4614], ["N", 0.0, 0.8333, 0.4614], ["N", 1.0, 0.3333, 0.4614], ["Ga", 0.1667, 0.6667, 0.4207], ["Ga", 0.3333, 1.0, 0.4207], ["Ga", 0.1667, 0.1667, 0.4207], ["Ga", 0.3333, 0.5, 0.4207], ["Ga", 0.5, 0.8333, 0.4207], ["Ga", 0.5, 0.3333, 0.4207], ["Ga", 0.6667, 0.6667, 0.4207], ["Ga", 0.8333, 1.0, 0.4207], ["Ga", 0.6667, 0.1667, 0.4207], ["Ga", 0.8333, 0.5, 0.4207], ["Ga", 0.0, 0.8333, 0.4207], ["Ga", 1.0, 0.3333, 0.4207], ["N", 0.0, 0.5, 0.4075], ["N", 0.1667, 0.8333, 0.4075], ["N", 0.0, 0.0, 0.4075], ["N", 0.1667, 0.3333, 0.4075], ["N", 0.3333, 0.6667, 0.4075], ["N", 0.3333, 0.1667, 0.4075], ["N", 0.5, 0.5, 0.4075], ["N", 0.6667, 0.8333, 0.4075], ["N", 0.5, 0.0, 0.4075], ["N", 0.6667, 0.3333, 0.4075], ["N", 0.8333, 0.6667, 0.4075], ["N", 0.8333, 0.1667, 0.4075], ["Ga", 0.0, 0.5, 0.3668], ["Ga", 0.1667, 0.8333, 0.3668], ["Ga", 0.0, 0.0, 0.3668], ["Ga", 0.1667, 0.3333, 0.3668], ["Ga", 0.3333, 0.6667, 0.3668], ["Ga", 0.3333, 0.1667, 0.3668], ["Ga", 0.5, 0.5, 0.3668], ["Ga", 0.6667, 0.8333, 0.3668], ["Ga", 0.5, 0.0, 0.3668], ["Ga", 0.6667, 0.3333, 0.3668], ["Ga", 0.8333, 0.6667, 0.3668], ["Ga", 0.8333, 0.1667, 0.3668], ["N", 0.1667, 0.6667, 0.3535], ["N", 0.3333, 1.0, 0.3535], ["N", 0.1667, 0.1667, 0.3535], ["N", 0.3333, 0.5, 0.3535], ["N", 0.5, 0.8333, 0.3535], ["N", 0.5, 0.3333, 0.3535], ["N", 0.6667, 0.6667, 0.3535], ["N", 0.8333, 1.0, 0.3535], ["N", 0.6667, 0.1667, 0.3535], ["N", 0.8333, 0.5, 0.3535], ["N", 0.0, 0.8333, 0.3535], ["N", 1.0, 0.3333, 0.3535], ["H", 0.3333, 1.0, 0.3324], ["H", 0.1667, 0.1667, 0.3324], ["H", 0.3333, 0.5, 0.3324], ["H", 0.5, 0.8333, 0.3324], ["H", 0.6667, 0.6667, 0.3324], ["H", 0.6667, 0.1667, 0.3324], ["H", 0.8333, 0.5, 0.3324], ["H", 0.0, 0.8333, 0.3324], ["H", 1.0, 0.3333, 0.3324], ["Ga", 0.0053, 0.4984, 0.9976], ["Ga", 0.1669, 0.8296, 0.0003], ["Ga", 0.9995, 0.0031, 0.0013], ["Ga", 0.1673, 0.331, 0.0064], ["Ga", 0.3279, 0.6624, 0.9985], ["Ga", 0.3396, 0.1689, 0.9974], ["Ga", 0.5021, 0.4967, 0.9963], ["Ga", 0.6701, 0.8334, 0.9995], ["Ga", 0.4956, 0.9901, 1.0], ["Ga", 0.6706, 0.3376, 0.9987], ["Ga", 0.8375, 0.6687, 0.0084], ["Ga", 0.8318, 0.1657, 0.9959], ["N", 0.1643, 0.6624, 0.0137], ["N", 0.3327, 0.9974, 0.0133], ["N", 0.1708, 0.1663, 0.0141], ["N", 0.3369, 0.4989, 0.0122], ["N", 0.4992, 0.8259, 0.0132], ["N", 0.5049, 0.3365, 0.0129], ["N", 0.6666, 0.664, 0.0131], ["N", 0.8323, 0.003, 0.0132], ["N", 0.6656, 0.1656, 0.0115], ["N", 0.8397, 0.5007, 0.013], ["N", 0.0027, 0.8371, 0.0145], ["N", 0.9986, 0.3302, 0.0127], ["Ga", 0.1664, 0.6661, 0.0536], ["Ga", 0.3338, 0.0004, 0.0533], ["Ga", 0.1682, 0.1657, 0.0544], ["Ga", 0.3358, 0.5019, 0.0536], ["Ga", 0.4995, 0.8326, 0.0534], ["Ga", 0.5004, 0.3337, 0.0529], ["Ga", 0.664, 0.6662, 0.0542], ["Ga", 0.8326, 0.0012, 0.0534], ["Ga", 0.6663, 0.1661, 0.0526], ["Ga", 0.834, 0.4975, 0.0543], ["Ga", 0.0027, 0.8359, 0.055], ["Ga", 0.9977, 0.3324, 0.0538], ["N", 0.0, 0.5, 0.0672], ["N", 0.1667, 0.8333, 0.0672], ["N", 0.0, 0.0, 0.0672], ["N", 0.1667, 0.3333, 0.0672], ["N", 0.3333, 0.6667, 0.0672], ["N", 0.3333, 0.1667, 0.0672], ["N", 0.5, 0.5, 0.0672], ["N", 0.6667, 0.8333, 0.0672], ["N", 0.5, 0.0, 0.0672], ["N", 0.6667, 0.3333, 0.0672], ["N", 0.8333, 0.6667, 0.0672], ["N", 0.8333, 0.1667, 0.0672], ["Ga", 0.0, 0.5, 0.1078], ["Ga", 0.1667, 0.8333, 0.1078], ["Ga", 0.0, 0.0, 0.1078], ["Ga", 0.1667, 0.3333, 0.1078], ["Ga", 0.3333, 0.6667, 0.1078], ["Ga", 0.3333, 0.1667, 0.1078], ["Ga", 0.5, 0.5, 0.1078], ["Ga", 0.6667, 0.8333, 0.1078], ["Ga", 0.5, 0.0, 0.1078], ["Ga", 0.6667, 0.3333, 0.1078], ["Ga", 0.8333, 0.6667, 0.1078], ["Ga", 0.8333, 0.1667, 0.1078], ["N", 0.1667, 0.6667, 0.1211], ["N", 0.3333, 1.0, 0.1211], ["N", 0.1667, 0.1667, 0.1211], ["N", 0.3333, 0.5, 0.1211], ["N", 0.5, 0.8333, 0.1211], ["N", 0.5, 0.3333, 0.1211], ["N", 0.6667, 0.6667, 0.1211], ["N", 0.8333, 1.0, 0.1211], ["N", 0.6667, 0.1667, 0.1211], ["N", 0.8333, 0.5, 0.1211], ["N", 0.0, 0.8333, 0.1211], ["N", 1.0, 0.3333, 0.1211], ["Ga", 0.1667, 0.6667, 0.1618], ["Ga", 0.3333, 1.0, 0.1618], ["Ga", 0.1667, 0.1667, 0.1618], ["Ga", 0.3333, 0.5, 0.1618], ["Ga", 0.5, 0.8333, 0.1618], ["Ga", 0.5, 0.3333, 0.1618], ["Ga", 0.6667, 0.6667, 0.1618], ["Ga", 0.8333, 1.0, 0.1618], ["Ga", 0.6667, 0.1667, 0.1618], ["Ga", 0.8333, 0.5, 0.1618], ["Ga", 0.0, 0.8333, 0.1618], ["Ga", 1.0, 0.3333, 0.1618], ["N", 0.0, 0.5, 0.175], ["N", 0.1667, 0.8333, 0.175], ["N", 0.0, 0.0, 0.175], ["N", 0.1667, 0.3333, 0.175], ["N", 0.3333, 0.6667, 0.175], ["N", 0.3333, 0.1667, 0.175], ["N", 0.5, 0.5, 0.175], ["N", 0.6667, 0.8333, 0.175], ["N", 0.5, 0.0, 0.175], ["N", 0.6667, 0.3333, 0.175], ["N", 0.8333, 0.6667, 0.175], ["N", 0.8333, 0.1667, 0.175], ["Ga", 0.0, 0.5, 0.2157], ["Ga", 0.1667, 0.8333, 0.2157], ["Ga", 0.0, 0.0, 0.2157], ["Ga", 0.1667, 0.3333, 0.2157], ["Ga", 0.3333, 0.6667, 0.2157], ["Ga", 0.3333, 0.1667, 0.2157], ["Ga", 0.5, 0.5, 0.2157], ["Ga", 0.6667, 0.8333, 0.2157], ["Ga", 0.5, 0.0, 0.2157], ["Ga", 0.6667, 0.3333, 0.2157], ["Ga", 0.8333, 0.6667, 0.2157], ["Ga", 0.8333, 0.1667, 0.2157], ["N", 0.1667, 0.6667, 0.229], ["N", 0.3333, 1.0, 0.229], ["N", 0.1667, 0.1667, 0.229], ["N", 0.3333, 0.5, 0.229], ["N", 0.5, 0.8333, 0.229], ["N", 0.5, 0.3333, 0.229], ["N", 0.6667, 0.6667, 0.229], ["N", 0.8333, 1.0, 0.229], ["N", 0.6667, 0.1667, 0.229], ["N", 0.8333, 0.5, 0.229], ["N", 0.0, 0.8333, 0.229], ["N", 1.0, 0.3333, 0.229], ["H", 0.3333, 1.0, 0.2501], ["H", 0.1667, 0.1667, 0.2501], ["H", 0.3333, 0.5, 0.2501], ["H", 0.5, 0.8333, 0.2501], ["H", 0.6667, 0.6667, 0.2501], ["H", 0.6667, 0.1667, 0.2501], ["H", 0.8333, 0.5, 0.2501], ["H", 0.0, 0.8333, 0.2501], ["H", 1.0, 0.3333, 0.2501], ["N", 0.8527, 0.6111, 0.6206], ["Ta", 0.391, 0.2669, 0.8278], ["Dy", 0.3703, 0.7599, 0.7717], ["O", 0.1406, 0.8514, 0.9051], ["Dy", 0.159, 0.9947, 0.9408], ["O", 0.8522, 0.0391, 0.8039], ["N", 0.9119, 0.6129, 0.7892], ["Dy", 0.8659, 0.4116, 0.7697], ["O", 0.2411, 0.6176, 0.6227], ["O", 0.9126, 0.5937, 0.8496], ["Dy", 0.5396, 0.159, 0.9427], ["O", 0.1008, 0.8869, 0.8475], ["O", 0.6599, 0.9365, 0.9111], ["O", 0.0397, 0.9729, 0.7846], ["Dy", 0.9642, 0.4334, 0.8638], ["O", 0.4373, 0.1815, 0.9061], ["O", 0.6221, 0.8334, 0.6671], ["N", 0.9627, 0.8225, 0.667], ["O", 0.1758, 0.1451, 0.9075], ["Dy", 0.5586, 0.3221, 0.7091], ["Dy", 0.2483, 0.0609, 0.7657], ["O", 0.4203, 0.3766, 0.6905], ["N", 0.3628, 0.3968, 0.8049], ["N", 0.2257, 0.1858, 0.8495], ["Dy", 0.8915, 0.7775, 0.7635], ["O", 0.463, 0.3809, 0.7452], ["Dy", 0.942, 0.7533, 0.8804], ["O", 0.9374, 0.0444, 0.876], ["O", 0.8127, 0.7925, 0.8385], ["Dy", 0.735, 0.0495, 0.6424], ["O", 0.5512, 0.9406, 0.7887], ["Dy", 0.3513, 0.3475, 0.6489], ["O", 0.2403, 0.8565, 0.776], ["N", 0.345, 0.55, 0.7571], ["Dy", 0.7431, 0.7046, 0.6473], ["N", 0.9106, 0.515, 0.9094], ["Dy", 0.3832, 0.7081, 0.8633], ["O", 0.5702, 0.4105, 0.8423], ["O", 0.1702, 0.9044, 0.6188], ["Dy", 0.7483, 0.0693, 0.8764], ["N", 0.2908, 0.8295, 0.6703], ["O", 0.4848, 0.963, 0.962], ["N", 0.6512, 0.6649, 0.7851], ["Dy", 0.0776, 0.7162, 0.6457], ["O", 0.455, 0.1423, 0.8516], ["Dy", 0.2923, 0.8808, 0.7147], ["O", 0.0666, 0.8242, 0.7275], ["N", 0.8324, 0.9215, 0.6164], ["Dy", 0.67, 0.8517, 0.813], ["O", 0.4072, 0.0985, 0.7306], ["Dy", 0.1434, 0.6715, 0.9314], ["Dy", 0.8917, 0.6082, 0.7008], ["Dy", 0.3827, 0.3433, 0.9237], ["O", 0.3296, 0.7311, 0.9043], ["O", 0.7046, 0.5262, 0.6761], ["O", 0.1432, 0.1684, 0.736], ["Dy", 0.2645, 0.0405, 0.877], ["O", 0.9171, 0.1744, 0.6702], ["O", 0.5259, 0.9922, 0.6218], ["Dy", 0.5793, 0.0833, 0.7539], ["O", 0.1317, 0.8068, 0.9633], ["O", 0.5202, 0.5065, 0.9585], ["Dy", 0.2824, 0.3854, 0.7199], ["O", 0.5123, 0.5391, 0.6246], ["O", 0.698, 0.3635, 0.9605], ["O", 0.6804, 0.8287, 0.962], ["N", 0.8506, 0.2828, 0.6177], ["N", 0.9521, 0.4908, 0.6701], ["Dy", 0.5827, 0.1023, 0.8224], ["Dy", 0.7301, 0.5677, 0.9372], ["O", 0.8509, 0.7796, 0.9198], ["Dy", 0.7497, 0.5867, 0.8211], ["O", 0.1589, 0.2841, 0.622], ["O", 0.7048, 0.2197, 0.9106], ["O", 0.595, 0.4652, 0.9053], ["Dy", 0.664, 0.8932, 0.7128], ["O", 0.2145, 0.1146, 0.6694], ["Dy", 0.1024, 0.7394, 0.8157], ["O", 0.2537, 0.4756, 0.6747], ["Dy", 0.4924, 0.7974, 0.9383], ["O", 0.7652, 0.1087, 0.7325], ["Dy", 0.0568, 0.3764, 0.6479], ["N", 0.6253, 0.1962, 0.6741], ["O", 0.0046, 0.0141, 0.9641], ["Dy", 0.4068, 0.0499, 0.6503], ["N", 0.7856, 0.4137, 0.7266], ["Dy", 0.8445, 0.969, 0.9324], ["O", 0.3024, 0.6524, 0.9613], ["N", 0.9874, 0.299, 0.9033], ["Dy", 0.0002, 0.0127, 0.8321], ["Dy", 0.9396, 0.1081, 0.7615], ["O", 0.0048, 0.4781, 0.9598], ["O", 0.753, 0.2541, 0.8531], ["Dy", 0.1698, 0.4219, 0.8082], ["Dy", 0.8233, 0.2693, 0.6992], ["O", 0.0161, 0.3337, 0.7733], ["Ta", 0.1171, 0.2583, 0.8794], ["N", 0.4634, 0.86, 0.7319], ["N", 0.3507, 0.1747, 0.9593], ["Dy", 0.3818, 0.6981, 0.659], ["O", 0.6841, 0.24, 0.7866], ["N", 0.8492, 0.9034, 0.7315], ["O", 0.393, 0.147, 0.7993], ["N", 0.5714, 0.9093, 0.8482], ["Dy", 0.6183, 0.3137, 0.8791], ["Dy", 0.0385, 0.9783, 0.7047], ["Ta", 0.4724, 0.5054, 0.7733], ["O", 0.2874, 0.422, 0.8905], ["O", 0.8354, 0.1788, 0.958], ["O", 0.392, 0.2024, 0.6214], ["Dy", 0.0635, 0.0083, 0.6381], ["Dy", 0.7589, 0.402, 0.644], ["N", 0.2116, 0.6233, 0.8299], ["Ta", 0.8846, 0.3447, 0.9289], ["N", 0.0565, 0.307, 0.8463]]}, "definitions": "The barrier for holes is the channel's valence edge less the insulator's, and that for electrons is the insulator's conduction edge less the channel's. By our own rule, the glass's valence edge passes over one filled level for every 20 anions, which in oxides usually puts it 0.2 to 0.7 eV under the highest, and with nitrogen can put it further. Its conduction edge passes over up to as many empty levels that are spread over fewer than ten atoms.", "run_times": ["r²SCAN and HSE06 on the channel's crystal in our DFT code (4 atoms): 11 s on 16 vCPUs (Intel Xeon).", "melt, quench and vibrations of the glass with PET-MAD, 6 runs (98 atoms): 1,580 to 2,292 s each on 4 vCPUs (AMD EPYC).", "r²SCAN relaxation of the glass in our DFT code, 6 runs (98 atoms): 202 to 659 s each on 16 vCPUs (AMD EPYC, Intel Xeon).", "levels of the glass in our DFT code, once with HSE06 and twice with dielectric-dependent PBE0, 6 runs (98 atoms): 335 to 746 s each on 16 vCPUs (AMD EPYC, Intel Xeon).", "melt and quench of the insulator on the channel with PET-MAD, 10 runs (283 atoms): 900 to 1,745 s each on 16 vCPUs (AMD EPYC, Intel Xeon).", "r²SCAN relaxation of the stack in our DFT code, 10 runs (373 atoms): 430 to 2,087 s each on 16 vCPUs (AMD EPYC, Intel Xeon)."]}